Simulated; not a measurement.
{"formula": "MgTi3Ir4", "space_group": "R-3m", "property": "magnetic ground state among collinear orders", "method": {"name": "r²SCAN", "program": "dft", "known_error": "On metals with no moment on V to Ni or in an f shell in our tests, it told rightly whether a magnet has a net moment or is an antiferromagnet in 4 of 7, gave moments to 7 of 18 that have no magnetic order, and made weak magnets' moments several times too large. Its competing phases and elements may have used any of our builds. Put on one zero, their energies agreed within 0.13 meV per atom in nine of ten, but about one magnetic run in fifty ended in another state."}, "notes": ["The moments are spins alone, and a site's is that within a sphere whose radius is about 0.4 of its atom's shortest bond.", "A label such as Ti1 counts that element's sites, in the structure's order.", "The values with spin–orbit coupling rest on a further run, with no atom moved and the spins started along c. All the others leave it out.", "The polarisation is averaged over about 0.1 eV.", "The magnetic orders were compared without spin–orbit coupling, which is strong on Ir, and can change which is lowest."], "caution": "Some of these results are doubtful; see the notes after them.", "values": {"magnetic_order": "ferromagnetic", "kind_of_order_is_decided_in_this_method": true, "net_moment_μB_per_formula_unit": 1.73, "magnetisation_T": 0.17, "site_moments_μB": {"Ti1": 0.17, "Ti2": 0.14, "Ir1": 0.35, "Ir2": 0.28}, "spin_polarisation_at_fermi_level_percent": 66, "with_spin_orbit": {"sizes_of_spin_moments_μB": {"Ti": 0.14, "Ir": 0.3}, "net_spin_moment_μB_per_formula_unit": 1.64}, "without_it_on_the_same_k_points": {"sizes_of_spin_moments_μB": {"Ti": 0.16, "Ir": 0.32}, "net_spin_moment_μB_per_formula_unit": 1.75}, "list_of_orders": [{"order": "parallel spins", "energy_meV_per_magnetic_atom": 0}, {"order": "no moments", "energy_meV_per_magnetic_atom": 11.8}]}, "structure": {"cell": {"a": 4.386, "c": 21.456}, "sites": [["Mg", "3a", 0, 0, 0], ["Ti", "3b", 0, 0, 0.5], ["Ti", "6c", 0, 0, 0.2528], ["Ir", "6c", 0, 0, 0.1287], ["Ir", "6c", 0, 0, 0.3783]], "relaxed_in": "r²SCAN", "starting_structure": "a calculated one from the Alexandria database"}, "ground_state": {"method": "r²SCAN", "program": "dft", "energy_above_hull_meV_per_atom": 56}, "notes_on_the_results": {"notes": ["By their coarse meshes of k-points, the list's energies can be several meV off.", "In a separate calculation of its elastic constants at 0 K, a strain lowered the structure's energy, so it came out mechanically unstable. These values are for it undistorted.", "DFT often gives a metal weak moments that the real one lacks, so this one's may not be real.", "This is the lowest state found from 47 collinear starts. The list's distances and energies, per Ir, are from rougher runs with fewer k-points, on the structure relaxed from parallel spins. With the two compared states relaxed and with the full k-points, the best other state lies 11.2 meV per Ir higher."]}}